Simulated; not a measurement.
{"material": "amorphous Zn₅₀Si₃₀W₂₀ oxide", "nominal_atomic_percent": {"O": 62.96, "Si": 11.11, "W": 7.41, "Zn": 18.52}, "how_its_cells_were_made": "The learned potential PET-MAD-S 1.6 cooled 6 melts of about 99 atoms (starting temperature 3500 to 3900 K) at 76 to 85 K/ps, with its pressure corrected to DFT's, to 45% of their starting temperature, and then to 300 K in a few ps. VASP, in r²SCAN+rVV10 without spin, then relaxed each glass's atoms and volume at 0 K. Springs kept the hot anions from pairing. So fast a quench leaves more disorder than a real glass has, and the composition may really crystallise or unmix.", "cell": "Number 1 of 6. One cell's values scatter about the glass's.", "atoms_in_the_cell": {"O": 61, "Si": 11, "W": 7, "Zn": 18}, "structure": {"method": "A learned potential's quench, last relaxed in r²SCAN+rVV10 by our DFT code.", "cubic_cell_side_angstrom": 11.086, "positions_angstrom": {"O": [[0.79, 7.75, 4.56], [8.45, 0.08, 1.08], [4.95, 9.25, 9.22], [6.95, 0.13, 7.04], [9.56, 7.29, 2.9], [9.19, 2.13, 7.48], [5.2, 9.82, 3.72], [9.21, 0.5, 5.23], [0.68, 2.16, 5.78], [0.83, 5.79, 10.1], [2.88, 0.62, 1.9], [4.6, 0.81, 9.29], [0.36, 5.55, 1.66], [3.02, 1.08, 4.82], [2.24, 6.53, 7.51], [4.19, 5.61, 1.8], [2.97, 7.2, 0.16], [7.41, 5.38, 8.78], [9.15, 8.82, 5.76], [0.55, 0.82, 0.65], [7.1, 0.67, 9.96], [9.23, 7.91, 8.31], [7.4, 9.17, 2.47], [0.83, 10.36, 5.97], [0.84, 1.94, 9.35], [2.87, 4.17, 5.54], [0.68, 4.21, 7.64], [1.81, 2.93, 3.08], [0.26, 4.69, 4.57], [9.41, 5.63, 10.92], [0.5, 9.09, 9.15], [4.08, 9.95, 6.47], [5.11, 3.29, 2.65], [8.72, 6.07, 6.24], [7.4, 0.65, 3.26], [3.57, 7.35, 5.17], [6.01, 3.01, 9.06], [5.51, 10.59, 1.22], [6.61, 8.04, 7.69], [6.8, 7.68, 5.11], [3.28, 4.47, 9.03], [2.58, 10.61, 10.65], [2.62, 7.45, 2.77], [10.71, 3.19, 0.38], [2.64, 3.44, 0.37], [7.42, 3.47, 1.31], [5.55, 4.81, 10.91], [10.79, 7.77, 0.27], [2.51, 0.81, 7.5], [2.59, 9.6, 4.34], [5.25, 4.95, 7.1], [9.08, 9.82, 10.06], [6.94, 7.87, 10.38], [9.8, 10.46, 7.75], [9.53, 1.33, 10.17], [5.38, 2.02, 0.4], [1.27, 9.51, 1.5], [5.02, 8.07, 1.74], [6.76, 5.79, 2.58], [9.8, 10.12, 3.09], [4.98, 6.58, 9.15]], "Si": [[5.89, 7.95, 9.19], [10.99, 1.82, 10.66], [8.51, 0.14, 10.58], [1.79, 10.92, 0.98], [10.04, 9.25, 8.85], [8.33, 10.6, 2.62], [5.77, 9.41, 2.27], [3.69, 7.15, 1.62], [10.87, 6.18, 0.3], [5.8, 1.68, 9.97], [2.36, 8.01, 4.26]], "W": [[1.73, 5.25, 8.58], [8.69, 0.54, 6.85], [5.93, 4.55, 1.66], [2.52, 10.93, 6.02], [5.75, 4.88, 8.81], [1.45, 3.42, 4.78], [8.09, 7.63, 6.52]], "Zn": [[3.42, 5.12, 11.02], [8.44, 6.9, 9.87], [6.5, 1.45, 1.85], [2.58, 1.03, 9.37], [10.7, 9.45, 4.77], [8.99, 3.9, 0.51], [10.56, 8.7, 1.96], [0.04, 2.34, 7.59], [4.51, 10.28, 10.74], [10.93, 6.27, 3.6], [3.74, 5.76, 6.18], [5.07, 8.65, 5.29], [3.63, 2.39, 1.57], [1.14, 3.82, 1.48], [3.68, 10.93, 3.4], [7.77, 7.31, 3.38], [1.49, 8.51, 10.69], [5.29, 10.63, 7.84]]}}, "density": {"method": "The volume that VASP's r²SCAN+rVV10 gave after the learned potential's quench.", "known_error": "It was 4% from the measured density (root mean square) in 45 oxide glasses and dense films.", "g_per_cm3": 4.57}, "thermal_conductivity": {"method": "Calculated by the harmonic theory of Allen and Feldman, in r²SCAN+rVV10 without spin, by our plane-wave PAW DFT code. That relaxed the cell's atoms again at its volume, to 0.003 eV/Å, and found its force constants by perturbation theory, at 500 eV and Γ. They were interpolated to 4×4×4 wavevectors, with the long-ranged forces of the Born charges. A mode's diffusivity sums its couplings to the others by the heat flux, and we gave that sum's delta function a Gaussian's standard deviation of 1.1 meV, which is four spacings of the lower half of the modes. The modes have Bose–Einstein statistics, and the structure is frozen at every temperature. Anharmonicity, the long free paths of sound waves, any electrons' heat and a film's interfaces are left out.", "known_error": "It usually reads low, and it failed its check on films. For about 55 bulk oxide glasses at room temperature, it gave a median 0.8 of the measured value, and 0.65 to 1.1 for eight in ten. About a quarter of those were measured as diffusivities, which we multiplied by our own heat capacities. For 19 oxide and nitride films the median was 0.8 too, but that range was 0.5 to 1.6, and it predicted the changes between one laboratory's films no better than assuming none. In–Zn and In–Ga–Zn oxides read 0.45 to 0.75, and no oxide of Hf or Zr could be checked. Other temperatures are nearly unchecked, and the cold values can be much lower still, as Si₃N₄'s was at 100 K.", "at_300_k_w_per_m_k": 0.544, "along_x_y_and_z_at_300_k_w_per_m_k": [0.59, 0.571, 0.473], "by_temperature_w_per_m_k": {"100 K": 0.338, "150 K": 0.425, "200 K": 0.479, "250 K": 0.516, "300 K": 0.544, "400 K": 0.583, "500 K": 0.607, "600 K": 0.622}}, "dielectric_response": {"method": "Perturbation theory in r²SCAN+rVV10 by our DFT code, on a shifted 2×2×2 mesh, with the ions' part from the harmonic modes at Γ. One soft mode can dominate that part in a cell.", "known_error": "These weren't themselves checked against measurements. In 356 oxide cells both constants were a median 2% above those of a method in VASP, whose static constant erred by about 25% against measured oxides. That one was 1.6 to 1.8 times too high for five of nine films with much La or Zr, and only 0.4 to 0.6 of the four highest measured constants, those of Nb₂O₅, SrTa₂O₆, LaLuO₃ and a bismuth borate.", "electronic_dielectric_constant": 3.05, "static_dielectric_constant": 9.12, "mean_born_charges_e": {"O": -1.76, "Si": 3.34, "W": 4.53, "Zn": 2.17}}, "run_times": ["r²SCAN+rVV10 relaxation, perturbation theory with a field and Allen–Feldman sums in our DFT code (97 atoms): 545 s on 16 vCPUs (AMD EPYC)."]}